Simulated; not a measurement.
{"formula": "Rb6MnS4", "space_group": "P6_3mc", "property": "electric field gradients and quadrupole couplings", "method": {"name": "r²SCAN+rVV10", "program": "dft", "known_error": "In our tests on 74 crystals, none a known magnet or with a U, 83 quadrupole couplings lay typically 10% from the measured ones, but small ones can be far off, and in four salts with nearly degenerate d orbitals Fe's Mössbauer splittings were mostly 1.6 to 3 times too large."}, "notes": ["The gradients are for atoms at rest. Vzz is the tensor's principal value of largest size. A coupling is the size of eQVzz/h, for the isotope's tabulated quadrupole moment Q (Stone, IAEA, INDC(NDS)-0833, 2021). A site's number counts its element's sites in the structure's order.", "The gradients are those of the magnetic state, whose order, uneven filling of the orbitals or slight distortion can give a site a gradient or an asymmetry that the structure's symmetry forbids. Where it makes a site's atoms differ, the largest is given. An NQR line leaves out the hyperfine field of that order, which would split it.", "The remaining notes are on the crystal's structure and ground state.", "Without a U, the gap in r²SCAN+rVV10 of a compound with moments on an open d shell can be several times too narrow.", "r²SCAN+rVV10 can choose the wrong magnetic order, or give one to a crystal that really has none."], "structure": {"cell": {"a": 10.182, "c": 7.917}, "sites": [["Rb", "6c", 0.1466, 0.8534, 0], ["Rb", "6c", 0.471, 0.529, 0.3169], ["Mn", "2b", "1/3", "2/3", 0.7034], ["S", "2b", "1/3", "2/3", 0.0146], ["S", "6c", 0.1999, 0.8001, 0.6077]], "relaxed_in": "r²SCAN+rVV10", "starting_structure": "a guess, made by putting other elements into another crystal's structure, and relaxing or resizing it with learned potentials"}, "values": {"sites": {"Rb1": {"Vzz_1e21_V_per_m2": 5.03, "asymmetry": 0.5, "isotope": "87Rb", "quadrupole_coupling_size_MHz": 16.2, "highest_NQR_line_MHz": 8.45}, "Rb2": {"Vzz_1e21_V_per_m2": -5.58, "asymmetry": 0.02, "isotope": "87Rb", "quadrupole_coupling_size_MHz": 18.0, "highest_NQR_line_MHz": 9.01}, "Mn": {"Vzz_1e21_V_per_m2": 0.25, "asymmetry": 0.02, "Vzz_axis": "along c (towards a neighbouring S)", "isotope": "55Mn", "quadrupole_coupling_size_MHz": 1.96, "highest_NQR_line_MHz": 0.589}, "S1": {"Vzz_1e21_V_per_m2": 2.37, "asymmetry": 0.0, "isotope": "33S", "quadrupole_coupling_size_MHz": 3.98, "highest_NQR_line_MHz": 1.99}, "S2": {"Vzz_1e21_V_per_m2": 3.44, "asymmetry": 0.25, "isotope": "33S", "quadrupole_coupling_size_MHz": 5.78, "highest_NQR_line_MHz": 2.92}}}, "ground_state": {"method": "r²SCAN+rVV10", "program": "dft", "energy_above_hull_meV_per_atom": 0, "magnetic_order": "antiferromagnetic"}, "notes_on_the_results": {"notes": ["Among the atoms of Mn, Vzz lies along 2 different directions.", "By Löwdin's projections, Mn's d orbitals hold 5.37 electrons, and dxy + dx²−y² − (dxz + dyz)/2 − dz² is +0.01, with z along the axis of Vzz. These counts move charge from anions to cations, so they compare only between sites with like neighbours, and to about 0.03 electron. A positive imbalance makes Vzz more positive, but uneven p orbitals, which aren't counted, often outweigh it.", "The remaining notes are on the crystal's structure and ground state.", "The spins lie 7.1 Å or more apart and hardly couple, so they would be paramagnetic at all but the lowest temperatures."]}, "run_times": {"this_property": ["r²SCAN+rVV10 single point with electric field gradients (44 atoms, 40 k-points, spin-polarised): 54 s on 16 vCPUs (AMD EPYC).", "r²SCAN+rVV10 single point (44 atoms, 40 k-points, spin-polarised): 2.9 min on 16 vCPUs (Intel Xeon).", "Together these used 60 vCPU-minutes."]}}